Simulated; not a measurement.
{"material": "amorphous InGaZnO₄", "defect": "Au in place of In", "method": "These results are calculated by density functional theory, in the hybrid HSE06 unless a key names another functional. The film is modelled by 6 periodic cells, with no surface, which were chosen from 8 for a low energy and a wide gap. First the learned potential PET-MAD-S 1.6 quenched them from the melt at about 60 K/ps, with springs to keep hot anions from pairing. r²SCAN then aged each by keeping whichever of over 100 local disturbances lowered it, and r²SCAN+rVV10 relaxed it to zero stress. Plain r²SCAN then relaxed its atoms once more. Each site is a random In atom of a cell. The film only relaxes about the defect, and isn't melted or annealed with it, so an impurity that was there during growth may be bonded otherwise. Our plane-wave PAW DFT code relaxed each charge at fixed volume and spin, first in r²SCAN (500 eV) from distorted starts and from the neighbouring charges' structures, and then in HSE06 (450 eV) from the best of those, at the k-point (¼, ¼, ¼), with Γ too for the band edges. Spin–orbit coupling and zero-point motion are left out. Charged cells have Kumagai and Oba's correction, and vertical levels that of Gake et al., both in our own code, with the film's dielectric constants from perturbation theory in r²SCAN, at Γ in one to three of its cells.", "known_error": "In our tests, mostly on vacancies, H and main-group guests in oxides and nitrides, a site's thermodynamic level in HSE06 moved by 0.05 eV in VASP at the same structures (root mean square), by 0.2 in a cell four times as large, and by 0.2 with 60% more starts, which moved a mean of six sites by 0.1. Most hardly moved, and a few by 1 eV or more. Those starts moved HSE06's vertical levels by 0.4 eV, and formation energies in both HSE06 and r²SCAN by 0.2, apart from two sites in Si₃N₄. Where we compared them, HSE06's gaps of such cells lay from about 1.5 eV under measured ones (SiO₂ and AlN) to about 1 over (Nb₂O₅), so whether a level near an edge is in a real film's gap isn't settled.", "check_against_measurements": "In HSE06, eleven vertical levels in amorphous oxides were 0.9 eV from measured absorption, photoemission and detrapping energies (root mean square), which misses our bar of 0.6, though an absorption also has the attraction that these leave out. The error in a change was 1.2 eV, against 2.1 for predicting none. HSE06's thermodynamic levels in two silicate glasses failed against redox potentials in melts: under 80% of pairs were in order, and changes were worse than predicting none. A melt compensates each charge and these cells don't, and the errors follow the defect's charge, by about 1 eV for each unit.", "definitions": "A level is the Fermi level at which two relaxed charges are equal in energy, whatever barrier lies between them. A vertical level keeps the atoms of its first charge, and has no attraction between electron and hole. Each method's edges are its own highest filled and lowest empty levels of the same cell with nothing added. They can be tail states, and they and the film's own traps can lie on the miscoordinated atoms that a fast quench leaves. U is the level at which a charge gains an electron less that at which it loses one. It is given only at sites where every carrier is on or beside the defect, and the spin on the Au changes in both steps with no bond between anions made or broken, so its mean needn't be the difference of the mean levels. A carrier counts as spread if under about half of it lies in a sphere of 15 atoms' volume. So small a cell can't hold a shallow, hydrogen-like state. A state with no unpaired electron is spin-restricted. Each method has its own state of each charge, which is the lowest that it found, except that one with a spread carrier has to be 0.7 eV lower to count, and one with a carrier trapped elsewhere 0.5 eV. Charges that weren't tried can be lower, as the film itself can trap further carriers. A bond is any contact within 0.45 Å of the covalent radii's sum that no third atom bridges at over 80°. Formation energies have the Fermi level at the method's own valence edge, and exchange atoms with fcc Au and tetragonal In. They leave out what the glass itself gained, where undoing the defect shows a gain. If the Au held all the change, its formal valence would be the charge plus 3. An atom's spin or share is that in its Voronoi cell.", "charges_tried": ["+1", "0", "−1", "−2"], "site": "3 of 6", "place_angstrom": [6.05, 9.75, 5.97], "bonds_of_the_In_that_was_there_in_r2scan": "O at 2.08, O at 2.14, O at 2.16, O at 2.16, O at 2.19, O at 2.37 Å", "the_host_cells_atoms_by_number_of_bonds_in_r2scan": {"Ga": {"4": 9, "5": 6}, "In": {"5": 5, "6": 10}, "O": {"3": 24, "4": 36}, "Zn": {"4": 10, "5": 5}}, "structure_before_relaxing_made_from_the_r2scan_host": {"lattice_angstrom": [[11.193, -0.262, -0.136], [-0.263, 10.803, -0.078], [-0.131, -0.079, 10.673]], "positions_angstrom": {"Ga1": [0.13, 7.38, 0.63], "Ga2": [2.57, 9.74, 6.59], "Ga3": [3.86, 1.04, 4.49], "Ga4": [5.54, 6.13, 0.78], "Ga5": [6.96, 1.76, 7.5], "Ga6": [9.32, 9.32, 11.38], "Ga7": [7.17, 3.53, 2.09], "Ga8": [4.3, 9.15, 3.38], "Ga9": [9.48, 0.46, 6.67], "Ga10": [1.56, 3.1, 3.45], "Ga11": [9.74, 8.74, 3.86], "Ga12": [3.21, 8.13, 0.65], "Ga13": [6.94, 7.1, 3.56], "Ga14": [5.36, 2.3, 10.32], "Ga15": [8.97, 8.47, 6.85], "In16": [2.09, 1.77, 6.79], "In17": [7.76, 2.2, 4.61], "In18": [4.68, 3.79, 7.03], "In19": [1.55, 6.71, 3.29], "In20": [4.29, 6.9, 5.77], "In21": [10.52, 3.91, 1.05], "In22": [4.56, 4.21, 3.6], "In23": [0.8, 10.43, 9.0], "In24": [10.08, 5.67, 8.34], "In25": [3.47, 1.12, 1.37], "In26": [7.38, 5.16, 6.05], "In27": [1.71, 4.87, 6.41], "In28": [4.36, 10.01, 8.98], "In29": [10.47, 2.58, 8.89], "O30": [6.67, 5.79, 10.16], "O31": [5.87, 8.57, 9.52], "O32": [6.16, 5.68, 4.44], "O33": [0.9, 1.2, 2.87], "O34": [2.98, 0.22, 8.07], "O35": [9.38, 7.53, 10.98], "O36": [10.04, 7.03, 6.79], "O37": [8.85, 4.21, 4.88], "O38": [2.71, 8.86, 9.72], "O39": [5.22, -0.16, 4.45], "O40": [5.42, 5.82, 7.2], "O41": [2.51, 4.77, 2.8], "O42": [8.6, 4.72, 1.95], "O43": [3.66, 4.84, 5.39], "O44": [9.15, 9.92, 8.02], "O45": [8.77, 7.16, 3.83], "O46": [5.62, 4.69, 1.85], "O47": [3.22, 7.77, 4.12], "O48": [0.42, 6.83, 9.6], "O49": [-0.2, 3.56, 3.12], "O50": [3.35, 2.34, 3.22], "O51": [8.77, 1.85, 7.92], "O52": [-0.13, 6.12, 1.99], "O53": [9.45, 4.27, 9.84], "O54": [0.45, 5.91, 4.91], "O55": [8.03, 5.49, 7.95], "O56": [7.86, 10.2, 0.2], "O57": [9.86, 1.55, 5.19], "O58": [4.2, 8.91, 6.79], "O59": [9.37, 9.59, 5.44], "O60": [5.9, 2.95, 8.68], "O61": [3.92, 3.08, 0.32], "O62": [7.15, 2.77, 0.35], "O63": [11.04, 4.04, 7.35], "O64": [5.83, 8.32, 4.36], "O65": [7.58, 0.6, 5.98], "O66": [0.3, 1.29, 7.91], "O67": [6.65, 3.17, 6.26], "O68": [9.58, 9.92, 2.47], "O69": [3.78, 6.37, 0.36], "O70": [10.19, 1.86, 0.18], "O71": [6.25, 0.13, 8.1], "O72": [2.97, 10.47, 2.74], "O73": [1.63, 8.0, 1.54], "O74": [8.46, 1.89, 2.61], "O75": [1.28, 3.08, 5.32], "O76": [-0.26, 9.97, 10.75], "O77": [1.03, 9.05, 7.35], "O78": [1.89, 1.07, 10.51], "O79": [2.33, 6.77, 6.89], "O80": [4.07, 2.02, 6.03], "O81": [2.71, 3.54, 7.93], "O82": [0.37, 8.59, 4.12], "O83": [4.63, 8.82, 1.57], "O84": [7.16, 8.22, 7.02], "O85": [6.14, 2.79, 3.45], "O86": [6.78, 7.31, 1.72], "O87": [5.08, 0.62, 0.07], "O88": [1.14, 3.99, 0.0], "O89": [2.34, 0.1, 5.33], "Zn90": [9.83, 5.36, 3.58], "Zn91": [2.28, 2.82, 9.67], "Zn92": [7.39, 9.79, 8.87], "Zn93": [10.49, 3.36, 5.53], "Zn94": [0.44, 1.03, 1.0], "Zn95": [2.74, 4.76, 0.84], "Zn96": [8.29, 6.26, 0.84], "Zn97": [6.44, 6.92, 8.48], "Zn98": [6.34, 9.05, 0.74], "Zn99": [7.48, 4.16, 9.4], "Zn100": [1.2, 10.24, 3.52], "Zn101": [8.39, 1.27, 0.77], "Zn102": [10.22, 1.29, 3.25], "Zn103": [0.48, 7.66, 5.94], "Zn104": [1.86, 7.53, 8.55], "Au105": [6.05, 9.75, 5.97]}}, "gap_in_hse06_ev": 2.7, "gap_in_r2scan_ev": 1.5, "levels": [{"charges": "+1/0", "above_valence_edge_in_hse06_ev": 0.2, "below_conduction_edge_in_hse06_ev": 2.5, "above_valence_edge_in_r2scan_ev": 0.01, "notes_on_hse06": ["Here the spin changes on the atoms beside the Au, and hardly on the Au itself."]}, {"charges": "0/−1", "above_valence_edge_in_hse06_ev": 2.36, "below_conduction_edge_in_hse06_ev": 0.34, "above_valence_edge_in_r2scan_ev": 1.51}, {"charges": "−1/−2", "above_valence_edge_in_hse06_ev": 1.97, "below_conduction_edge_in_hse06_ev": 0.73, "above_valence_edge_in_r2scan_ev": 1.1}, {"charges": "0/−2", "above_valence_edge_in_hse06_ev": 2.17, "below_conduction_edge_in_hse06_ev": 0.53, "above_valence_edge_in_r2scan_ev": 1.3}], "vertical_levels": [{"from_charge": "+1", "to_charge": "0", "above_valence_edge_in_hse06_ev": 1.25, "below_conduction_edge_in_hse06_ev": 1.45}, {"from_charge": "−1", "to_charge": "0", "above_valence_edge_in_hse06_ev": 0.71, "below_conduction_edge_in_hse06_ev": 1.99}, {"from_charge": "−1", "to_charge": "−2", "above_valence_edge_in_hse06_ev": 3.73, "below_conduction_edge_in_hse06_ev": -1.03, "notes_on_hse06": ["Here it lies within the conduction band."]}, {"from_charge": "−2", "to_charge": "−1", "above_valence_edge_in_hse06_ev": 0.75, "below_conduction_edge_in_hse06_ev": 1.95}], "u_by_charge_in_hse06_ev": {"−1": -0.39}, "states_in_hse06": [{"charge": "+1", "unpaired_electrons": 1, "carriers": "on or beside the defect", "lowest_of_the_charges_tried_at_fermi_levels": "below 0.20 eV", "formation_energy_in_r2scan_ev": 4.45, "correction_included_in_hse06_ev": 0.19, "bonds_of_the_added_Au": "O at 1.95, O at 1.95, O at 1.97, O at 1.97 Å", "atoms_with_most_spin": [{"atom": "O84", "spin": 0.61, "from_the_added_atom_angstrom": 2.0, "bonds": "Ga at 1.91, Au at 1.97 Å"}, {"atom": "O44", "spin": 0.28, "from_the_added_atom_angstrom": 3.7, "bonds": "Ga at 1.84, Zn at 1.92, Ga at 2.02 Å"}], "other_minima": [{"uncorrected_energy_over_this_in_hse06_ev": -0.35, "unpaired_electrons": 1, "carriers": "some trapped elsewhere in the film"}, {"uncorrected_energy_over_this_in_hse06_ev": -0.13, "unpaired_electrons": 1, "carriers": "some trapped elsewhere in the film"}, {"uncorrected_energy_over_this_in_hse06_ev": 0.19, "unpaired_electrons": 1}], "unpaired_electrons_tried_in_either_method": [1, 3], "starts": {"HSE06": 4, "r²SCAN": 20}, "largest_force_ev_per_angstrom": 0.026, "relaxed_positions_of_atoms_that_moved_over_0.15_angstrom": {"Ga9": [9.64, 0.58, 6.71], "Ga14": [5.42, 2.08, 10.2], "Ga15": [9.2, 8.56, 6.76], "In20": [4.2, 6.98, 5.86], "O39": [5.44, -0.18, 4.18], "O55": [7.99, 5.72, 7.98], "O59": [9.62, 9.75, 5.45], "O60": [5.9, 3.1, 8.7], "O64": [5.69, 8.22, 4.45], "O71": [6.28, 0.49, 8.59], "O84": [7.3, 8.66, 6.72], "O87": [5.03, 0.46, 0.12], "Zn92": [7.35, 9.96, 8.93], "Zn97": [6.35, 6.84, 8.61], "Au105": [6.39, 9.8, 5.39]}}, {"charge": "0", "unpaired_electrons": 0, "carriers": "on or beside the defect", "lowest_of_the_charges_tried_at_fermi_levels": "above 0.20 eV and below 2.17 eV", "formation_energy_in_r2scan_ev": 4.46, "bonds_of_the_added_Au": "O at 1.96, O at 1.98, O at 1.99, O at 2.01 Å", "unpaired_electrons_tried_in_either_method": [0, 2], "starts": {"HSE06": 2, "r²SCAN": 17}, "largest_force_ev_per_angstrom": 0.034, "relaxed_positions_of_atoms_that_moved_over_0.15_angstrom": {"Ga14": [5.44, 2.04, 10.18], "In20": [4.21, 6.99, 5.86], "O31": [5.98, 8.6, 9.41], "O39": [5.42, -0.19, 4.19], "O58": [4.1, 8.89, 6.91], "O59": [9.55, 9.7, 5.46], "O60": [5.9, 3.1, 8.69], "O61": [4.0, 2.96, 0.23], "O64": [5.66, 8.17, 4.42], "O65": [7.49, 0.58, 6.12], "O71": [6.29, 0.52, 8.64], "O84": [7.2, 8.39, 6.68], "O87": [5.04, 0.44, 0.13], "Zn92": [7.41, 9.96, 8.89], "Au105": [6.37, 9.71, 5.41]}}, {"charge": "−1", "unpaired_electrons": 1, "carriers": "on or beside the defect", "formation_energy_in_r2scan_ev": 5.97, "correction_included_in_hse06_ev": -0.01, "bonds_of_the_added_Au": "O at 2.02, O at 2.03, O at 2.20, O at 2.33 Å", "atoms_with_most_spin": [{"atom": "Au105", "spin": 0.54}, {"atom": "O39", "spin": 0.17, "from_the_added_atom_angstrom": 2.2, "bonds": "Ga at 1.82, Ga at 1.90, Au at 2.20 Å"}, {"atom": "O59", "spin": 0.12, "from_the_added_atom_angstrom": 2.3, "bonds": "Ga at 1.88, Ga at 1.89, Ga at 2.20, Au at 2.33 Å"}], "other_minima": [{"uncorrected_energy_over_this_in_hse06_ev": 0.07, "unpaired_electrons": 1}], "unpaired_electrons_tried_in_either_method": [1], "starts": {"HSE06": 2, "r²SCAN": 19}, "largest_force_ev_per_angstrom": 0.041, "relaxed_positions_of_atoms_that_moved_over_0.15_angstrom": {"Ga1": [0.02, 7.18, 0.63], "Ga3": [4.01, 1.14, 4.56], "Ga4": [5.22, 6.69, 0.47], "Ga5": [6.94, 1.92, 7.37], "Ga7": [6.65, 3.94, 1.62], "Ga8": [4.17, 8.97, 3.34], "Ga9": [9.35, 0.57, 6.54], "Ga12": [2.8, 8.78, 0.9], "Ga13": [6.87, 7.08, 3.37], "Ga14": [5.58, 1.81, 9.99], "Ga15": [9.01, 8.59, 7.04], "In16": [2.22, 1.83, 6.84], "In17": [7.58, 2.52, 4.33], "In18": [4.73, 3.94, 7.04], "In19": [1.44, 6.64, 3.38], "In20": [4.18, 7.05, 5.96], "In22": [4.49, 4.44, 3.55], "In23": [0.94, 10.4, 9.06], "In25": [3.69, 1.12, 1.39], "In28": [4.42, 9.78, 8.89], "O31": [5.42, 8.17, 9.82], "O32": [6.29, 5.61, 4.27], "O34": [3.16, 0.26, 8.09], "O38": [2.54, 8.96, 9.78], "O39": [5.13, -0.14, 3.91], "O40": [5.56, 5.96, 7.11], "O42": [8.34, 4.71, 1.82], "O44": [9.39, 10.22, 7.88], "O46": [5.25, 5.19, 1.7], "O47": [3.07, 7.8, 4.28], "O48": [0.42, 6.68, 9.63], "O51": [8.77, 1.97, 7.8], "O52": [-0.29, 6.0, 2.06], "O54": [0.55, 5.96, 5.08], "O57": [10.32, 1.38, 5.29], "O59": [8.86, 9.47, 5.38], "O60": [5.99, 3.08, 8.56], "O61": [4.23, 2.71, 0.08], "O65": [7.54, 0.88, 5.84], "O66": [0.75, 1.56, 8.32], "O67": [6.61, 3.3, 6.07], "O68": [9.62, 9.76, 2.49], "O69": [3.52, 6.25, -0.2], "O71": [6.3, 0.52, 8.6], "O72": [2.78, 10.09, 2.28], "O73": [1.47, 7.76, 1.58], "O74": [8.45, 1.47, 2.83], "O75": [1.45, 3.11, 5.33], "O77": [0.97, 9.32, 7.22], "O78": [2.01, 0.93, 10.69], "O79": [2.35, 6.76, 7.18], "O80": [4.24, 2.07, 6.08], "O82": [0.29, 8.63, 4.26], "O83": [4.43, 8.24, 1.61], "O84": [7.41, 8.46, 7.86], "O85": [5.99, 3.01, 3.09], "O86": [6.86, 7.6, 1.62], "O87": [5.25, 0.17, 0.26], "O88": [1.21, 3.84, 0.11], "O89": [2.54, 0.13, 5.24], "Zn90": [9.56, 5.29, 3.39], "Zn91": [2.35, 2.68, 9.71], "Zn92": [7.62, 10.14, 8.87], "Zn95": [2.68, 4.89, 0.8], "Zn96": [8.14, 6.35, 0.76], "Zn98": [6.18, 9.33, 0.72], "Zn101": [8.38, 1.33, 0.94], "Zn102": [10.22, 1.05, 3.37], "Zn103": [0.57, 7.71, 6.13], "Zn104": [2.3, 7.01, 9.09], "Au105": [6.61, 9.94, 4.97]}}, {"charge": "−2", "unpaired_electrons": 0, "carriers": "on or beside the defect", "lowest_of_the_charges_tried_at_fermi_levels": "above 2.17 eV", "formation_energy_in_r2scan_ev": 7.07, "correction_included_in_hse06_ev": 0.31, "bonds_of_the_added_Au": "O at 1.97, O at 1.99 Å", "unpaired_electrons_tried_in_either_method": [0, 2], "starts": {"HSE06": 1, "r²SCAN": 18}, "largest_force_ev_per_angstrom": 0.039, "relaxed_positions_of_atoms_that_moved_over_0.15_angstrom": {"Ga1": [-0.04, 7.09, 0.6], "Ga3": [4.09, 1.16, 4.48], "Ga4": [5.2, 6.47, 0.63], "Ga5": [7.02, 2.01, 7.5], "Ga7": [6.72, 3.77, 1.8], "Ga8": [4.07, 9.04, 3.14], "Ga9": [9.33, 0.51, 6.59], "Ga12": [2.75, 8.59, 0.73], "Ga13": [6.78, 7.31, 3.48], "Ga14": [5.6, 1.77, 10.05], "Ga15": [8.84, 8.45, 6.69], "In17": [7.75, 2.52, 4.54], "In19": [1.39, 6.64, 3.43], "In21": [10.46, 3.77, 1.11], "In22": [4.43, 4.39, 3.58], "In23": [0.99, 10.37, 8.99], "In25": [3.73, 0.96, 1.45], "In26": [7.36, 5.5, 6.06], "In28": [4.42, 9.84, 8.77], "O30": [6.5, 5.89, 10.2], "O31": [6.03, 8.63, 9.35], "O32": [6.0, 5.93, 4.42], "O34": [3.13, 0.23, 7.99], "O37": [8.82, 4.42, 4.88], "O39": [4.82, 0.09, 3.19], "O42": [8.32, 4.72, 1.83], "O44": [8.89, 9.92, 7.82], "O45": [8.62, 7.26, 3.8], "O46": [5.3, 5.02, 1.77], "O48": [0.42, 6.64, 9.6], "O52": [-0.39, 6.01, 2.1], "O54": [0.5, 5.84, 5.11], "O57": [9.88, 1.69, 5.29], "O60": [5.97, 3.11, 8.69], "O61": [4.29, 2.62, 0.23], "O64": [5.6, 8.56, 4.14], "O65": [7.47, 0.9, 6.01], "O66": [0.51, 1.34, 8.08], "O67": [6.69, 3.41, 6.21], "O68": [9.74, 9.83, 2.39], "O69": [3.58, 6.21, -0.27], "O71": [6.24, 0.61, 8.6], "O72": [2.51, 9.87, 2.06], "O73": [1.6, 7.35, 1.4], "O74": [8.49, 1.66, 2.82], "O77": [0.98, 9.3, 7.13], "O78": [2.04, 0.96, 10.62], "O79": [2.31, 6.73, 7.1], "O80": [4.23, 2.04, 6.04], "O83": [4.43, 8.2, 1.4], "O84": [7.25, 7.59, 6.61], "O85": [6.07, 3.05, 3.36], "O86": [6.79, 7.58, 1.66], "O87": [5.23, 0.06, 0.18], "O89": [2.63, 0.05, 5.12], "Zn90": [9.43, 5.46, 3.39], "Zn91": [2.5, 2.78, 9.88], "Zn92": [7.4, 10.09, 8.95], "Zn93": [10.55, 3.55, 5.41], "Zn95": [2.42, 5.16, 0.84], "Zn96": [8.09, 6.38, 0.81], "Zn98": [6.17, 9.26, 0.65], "Zn101": [8.44, 1.28, 0.98], "Zn102": [10.25, 1.2, 3.4], "Zn103": [0.56, 7.63, 6.18], "Zn104": [2.31, 6.94, 8.99], "Au105": [6.35, 10.13, 5.1]}}]}